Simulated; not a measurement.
{"formula": "Cu2Au3Zn2", "space_group": "C2/m", "property": "Bader charges", "method": {"name": "r²SCAN, with Bader's analysis of the density", "program": "our DFT code", "known_error": "In our tests on over 100 crystals, our DFT code's and VASP's mean charges of an element differed by 0.01 e in the median, and by about 0.3 e at most, in perchlorates, where our DFT code's match a calculation with all the electrons."}, "notes": ["Sites are numbered by element in the order of the structure's list, and are given only where an element's atoms differ by 0.05 e or more.", "A Bader charge is not an oxidation state: in a salt it's usually smaller, and in an alloy it also counts how the atoms share the space.", "Our own script averages the atoms' charges, and gives any maximum of the density on a bond between two like atoms of a non-metal or metalloid to those atoms.", "Electrons between the atoms, as in an electride, count as an atom's unless the density has a maximum there.", "The values leave out spin–orbit coupling."], "structure": {"cell": {"a": 7.658, "b": 4.349, "c": 7.224, "beta": 116.72}, "sites": [["Cu", "4i", 0.1863, 0, 0.402], ["Au", "2a", 0, 0, 0], ["Au", "4i", 0.2264, 0, 0.7849], ["Zn", "4i", 0.4694, 0, 0.2846]], "relaxed_in": "r²SCAN", "starting_structure": "a calculated one from the Alexandria database"}, "values": {"mean_charges_e": {"Cu": 0.14, "Au": -0.43, "Zn": 0.51}, "charges_of_unlike_sites_e": {"Au1": -0.3, "Au2": -0.5}, "mean_basin_volumes_Å3": {"Cu": 11.9, "Au": 19.7, "Zn": 12.2}}, "ground_state": {"method": "r²SCAN", "program": "our DFT code", "energy_above_hull_meV_per_atom": 58, "magnetic_order": "none"}, "notes_on_the_results": {"notes": ["The remaining notes are on the crystal's structure and ground state.", "The crystal's relaxation began in space group P-1 with 7 atoms in the primitive cell, and ended within 0.03 Å of the higher symmetry of space group C2/m."]}, "run_times": {"this_property": ["Our DFT code, r²SCAN single point with Bader charges (7 atoms, 847 k-points): 23 s on 16 vCPUs (AMD EPYC)."]}}